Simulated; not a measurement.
{"formula": "Lu", "space_group": "P6_3/mmc", "property": "the elastic constants, and the bulk, shear and Young's moduli, in a hybrid", "method": {"name": "small strains in a hybrid, starting from the crystal as relaxed in HSEsol", "program": "dft", "run_in": "HSEsol", "as_run": ["There are no reliable elastic constants in HSEsol. A cell's moments in r²SCAN differ between the two k-meshes, so it can't correct for the coarse k-mesh."], "in_general": "The crystal is strained slightly along each independent direction, in the hybrid that relaxed it and its own magnetic order. Each cell's atoms are relaxed on a coarse k-mesh, and r²SCAN's change of stress on a fine one corrects for that, except in a magnetic or correlated insulator, or where a strain nearly closes r²SCAN's gap. The moduli are Hill's means at 0 K. The DFT code relaxes the crystal and each strained cell's atoms, and gives the stresses. Our own scripts combine them and fit the constants."}, "caution": "Some of these results are doubtful; see the notes after them.", "structure": {"cell": {"a": 3.486, "c": 5.594}, "sites": [["Lu", "2c", "1/3", "2/3", 0.25]], "relaxed_in": "HSEsol", "starting_structure": "a measured one from the Crystallography Open Database"}, "values": {"bulk_modulus_in_GPa": null, "shear_modulus_in_GPa": null, "Young's_modulus_in_GPa": null}, "notes_on_the_results": {"notes": ["There are no reliable elastic constants in HSEsol. A cell's moments in r²SCAN differ between the two k-meshes, so it can't correct for the coarse k-mesh.", "A linear fit to the stresses all the same gives, in GPa, C₁₁ = 101, C₁₂ = 34.2, C₁₃ = 15.8, C₃₃ = 110, C₄₄ = 38.9 (atoms relaxed under strains of about 2%, x along a and y in the plane of a and b). Hill's mean of those gives a bulk modulus of 49.3 GPa and a shear modulus of 38.2 GPa. These numbers may be far off, and don't count as results."]}, "run_times": {"this_calculation": ["r²SCAN relaxation in a fixed cell for the elastic constants, 5 runs (2 atoms, 7,935 k-points, spin-polarised): from 21 s (1 step) to 7.5 min (3 steps) on 16 vCPUs, summing to 12 min.", "HSEsol relaxation in a fixed cell for the elastic constants, 5 runs (2 atoms, 847 k-points, spin-polarised, 1 step): 1.7 to 7.2 min each on 16 vCPUs (Intel Xeon), summing to 18 min.", "r²SCAN single point for the elastic constants, 12 runs (2 atoms, spin-polarised): from 21 s (847 k-points) to 2.7 min (7,935 k-points) on 4 vCPUs (Intel Xeon), summing to 18 min.", "r²SCAN single point for the elastic constants, 2 runs (2 atoms, 7,935 k-points, spin-polarised): 2.4 to 2.9 min each on 16 vCPUs (Intel Xeon).", "HSEsol single point for the elastic constants, 4 runs (2 atoms, 1,176 k-points, spin-polarised): 1.9 to 11 min each on 16 vCPUs, summing to 26 min.", "Together these used 18 vCPU-hours."]}}